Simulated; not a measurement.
{"formula": "BaScSb", "space_group": "P4/nmm", "property": "a calculation that gave no result", "of": {"calculation": "magnetocrystalline anisotropy", "settings": {"functional": "r2SCAN", "self-consistent": false}}, "method": {"name": "magnetocrystalline anisotropy, for the crystal as relaxed in r²SCAN+rVV10", "program": "dft"}, "notes": ["The remaining notes are on the crystal's structure and ground state.", "r²SCAN+rVV10 can give a metal moments that are too large, or that the real one lacks, and can choose the wrong order."], "structure": {"origin_choice": 2, "cell": {"a": 4.707, "c": 8.842}, "sites": [["Ba", "2c", 0.25, 0.25, 0.3537], ["Sc", "2a", 0.75, 0.25, 0], ["Sb", "2c", 0.25, 0.25, 0.782]], "relaxed_in": "r²SCAN+rVV10", "starting_structure": "a calculated one from the Alexandria database"}, "ground_state": {"method": "r²SCAN+rVV10", "program": "dft", "energy_above_hull_meV_per_atom": 62, "magnetic_order": "ferromagnetic"}, "notes_on_the_results": {"notes": ["The anisotropy is not settled, since the spins' response to spin–orbit coupling could not be solved."]}, "run_times": {"this_calculation": ["r²SCAN single point with force-theorem magnetic anisotropy, stopped by an error (6 atoms, 216 k-points, spin-polarised): 18 s on 16 vCPUs (Intel Xeon)."]}}